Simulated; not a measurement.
{"formula": "KScPuCl6", "space_group": "P-31c", "property": "refractive index and optical absorption", "method": {"name": "r²SCAN+rVV10 by independent particles, moved to HSE06's gap, without excitons, local fields, phonons or spin–orbit coupling", "program": "dft", "known_error": "In our test on PbTe, whose gap spin–orbit coupling nearly closes, this method falsely made it a solar cell of 28% efficiency."}, "notes": ["Spin–orbit coupling, which is left out, splits a partly filled f shell, and may change the gap and this spectrum markedly.", "The onsets share the error of HSE06's gap. We have no test on such magnets, and in our tests on four magnetic dioxides of actinides HSE06 missed the measured gap by 0.3 eV on average.", "The remaining notes are on the crystal's structure and ground state.", "A partly filled 5f shell has several states in r²SCAN, and a calculation can end in one that is up to 0.1 eV per atom above the lowest, with another gap and another ranking of the magnetic orders.", "r²SCAN puts the filled 5f levels of plutonium too high and the empty ones too low, so the real gap may be much wider than r²SCAN's, as it was by 1.5 to 2 eV in our tests of three dioxides.", "The ground state's two gaps alone don't show whether spin–orbit coupling has inverted the bands.", "With spin–orbit coupling a gap in r²SCAN+rVV10 is usually too narrow, unless the bands are inverted, so it needn't be nearer the real one than the gap without.", "r²SCAN+rVV10 can choose the wrong magnetic order, or give one to a crystal that really has none."], "caution": "Some of these results are doubtful; see the notes after them.", "structure": {"cell": {"a": 6.97, "c": 12.732}, "sites": [["K", "2b", 0, 0, 0], ["Sc", "2c", "1/3", "2/3", 0.25], ["Pu", "2d", "2/3", "1/3", 0.25], ["Cl", "12i", 0.0316, 0.3803, 0.135]], "relaxed_in": "r²SCAN+rVV10", "starting_structure": "a calculated one from the Alexandria database"}, "values": {"refractive_index_at_long_wavelengths": 2.18, "electronic_permittivity": 4.85, "refractive_index_at_589_nm": 0.64, "refractive_index_at_589_nm_by_polarisation": {"across c": 0.07, "along c": 1.78}, "birefringence_at_long_wavelengths": 0.653, "birefringence_at_589_nm": 1.705, "abbe_number": null, "onset_of_direct_absorption_at_1_per_μm_eV": 1.12, "onset_above_band_gap_eV": 0.03, "onset_of_direct_absorption_at_10_per_μm_eV": 1.13, "direct_absorption_at_589_nm_per_μm": 7.2, "efficiency_of_an_ideal_solar_cell_0.5_μm_thick_by_direct_absorption_percent": 24.8}, "ground_state": {"method": "r²SCAN+rVV10", "program": "dft", "energy_above_hull_meV_per_atom": 41, "magnetic_order": "ferromagnetic", "kind_of_order_is_decided_in_this_method": false}, "notes_on_the_results": {"notes": ["Spin–orbit coupling takes much of r²SCAN+rVV10's gap, so this spectrum, which lacks it, may be far from the real one.", "Every transition is moved up by 0.78 eV, which makes the least direct gap 1.12 eV, as in HSE06. The band gap in HSE06 is 1.09 eV, and without phonons nothing is absorbed between the two.", "The transition across r²SCAN+rVV10's least direct gap, at Γ, is weak: its Kane energy 2|p|²/m is 0.08 eV, as a mean over polarisations (0.12 across c and 0.00 along c). That is summed over the 4 transitions within about 0.03 eV of the lowest. No transition at that point up to 3.0 eV higher has a mean Kane energy of 1 eV. But absorption is strong just above that gap, so the transition across the least direct gap doesn't describe the edge.", "Some polarisation reaches 1 per μm at 1.12 eV, and at 1.23 eV all of them do, a spread of 0.11 eV. By axis, it is first reached at 1.12 eV across c and 1.23 eV along c.", "Up to 8 eV, the mean ε₂, smoothed by 0.1 eV, has 6 peaks, of which the lowest in energy and the most prominent are 9.3 at 1.2 eV, 2.4 at 1.9 eV, 2.6 at 6.4 eV and 2.9 at 7.6 eV.", "Light of 589 nm lies above the direct gap, so the index there is the real part of a complex one, which we haven't tested and which can change fast with the wavelength. The mean index rises by 0.1346 from 656 to 486 nm, for an Abbe number of -2.7, which doesn't count, since the crystal absorbs at or near those wavelengths.", "The mean indices, the absorption, its onsets and the efficiency are from n and k averaged over the three principal polarisations, whose permittivities are the eigenvalues of the complex tensor. The electronic permittivity is the mean of those eigenvalues in the static limit, and so needn't be the mean index squared. At 589 nm the three polarisations have indices of 0.07, 0.07 and 1.78, and coefficients 4πk/λ of 11, 11 and 0.01 per μm. Where the polarisations differ much, a real film or powder can be far from their mean, depending on its grains' size and orientation. For the first and second polarisations, ε₁ is negative, and a flat face would reflect 80% of the light, so the coefficient says how fast light dies away inside the crystal, and not how much of a beam is absorbed. Strong transitions at lower photon energies push at least one polarisation's ε₁ near or below zero there. Local fields and those transitions' lifetimes would move and weaken that resonance, so the values at this wavelength are only rough.", "Sunlight (AM1.5G) offers 44.4 mA/cm² above the band gap of 1.09 eV, of which a film 500 nm thick on a mirror, with no reflection at its front, absorbs 34.0. With only the radiative loss of a perfect absorber with that gap, a film's efficiency would be 24.8%. That is as uncertain as the absorption near the edge.", "At photon energies where a polarisation has a negative ε₁ and an ε₂ under 0.05, it reflects light and hardly absorbs it, so its k counts as zero in the absorption, the onsets and the efficiency.", "The shift exceeds the gap that it corrects, so the strength of the absorption near the edge is uncertain. Where that absorption is strong, the index is uncertain too, even at long wavelengths. In a magnet one shift for all transitions is crude, and those within an ion's own shell, which colour many such crystals, are missing. With Pu, spin–orbit coupling could lower the edge by anything from almost nothing to about 1.2 eV, and no value from this spectrum is corrected for that. If p, d or f levels of Pu form a band edge, spin–orbit coupling mixes them, which can brighten a weak or forbidden transition, though not one that parity forbids, and can shrink the spread between polarisations. r²SCAN+rVV10 misplaces the f levels of Pu, so the transitions from or to them are unreliable.", "The remaining notes are on the crystal's structure and ground state.", "The ground state's moments on plutonium are the spins alone, without the orbital moments that spin–orbit coupling brings. The real moments on plutonium, and their order, may be quite different, or they may vanish.", "The magnetic order is undecided, since the lowest states are too close to rank with confidence."]}, "run_times": {"this_property": ["HSE06 single point with band energies (18 atoms, 18 k-points, bands at 2 k-points, spin-polarised): 4.6 min on 16 vCPUs (Intel Xeon).", "HSE06 single point with band energies (18 atoms, 18 k-points, bands at 2 k-points, spin-polarised): 3.8 min on 32 vCPUs (Intel Xeon).", "PBEsol+U single point, 2 runs (18 atoms, 12 k-points, spin-polarised): 14 to 20 s each on 4 vCPUs (Intel Xeon).", "PBEsol+U search for the lowest filling of the orbitals (18 atoms, 12 k-points, spin-polarised, light settings): 51 s on 4 vCPUs (Intel Xeon).", "r²SCAN+rVV10 single point with independent-particle optics, 2 runs (18 atoms, 75 k-points, spin-polarised): 64 s (1 k-point for the optics, 58 empty bands) and 13 min (128 empty bands, k·p interpolation between the k-points) on 16 vCPUs (Intel Xeon).", "Together these used 7.0 vCPU-hours."]}}